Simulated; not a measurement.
{"formula": "TaVI6", "space_group": "P-31m", "property": "electric field gradients and quadrupole couplings", "method": {"name": "r²SCAN+U+rVV10 (U = 1 eV on V)", "program": "dft", "known_error": "In our tests on 74 crystals, none a known magnet or with a U, 83 quadrupole couplings lay typically 10% from the measured ones, but small ones can be far off, and in four salts with nearly degenerate d orbitals Fe's Mössbauer splittings were mostly 1.6 to 3 times too large."}, "notes": ["The gradients are for atoms at rest. Vzz is the tensor's principal value of largest size. A coupling is the size of eQVzz/h, for the isotope's tabulated quadrupole moment Q (Stone, IAEA, INDC(NDS)-0833, 2021).", "Spin–orbit coupling is left out, which can move the gradients at and beside Ta and I. In our tests it moved some heavy elements' by next to nothing, and Bi's in Bi₂Se₃ by over half.", "The gradients are those of the magnetic state, whose order, uneven filling of the orbitals or slight distortion can give a site a gradient or an asymmetry that the structure's symmetry forbids. Where it makes a site's atoms differ, the largest is given. An NQR line leaves out the hyperfine field of that order, which would split it.", "The remaining notes are on the crystal's structure and ground state.", "The ground state's two gaps alone don't show whether spin–orbit coupling has inverted the bands.", "The magnetic orders were compared without spin–orbit coupling, which is strong on Ta, and can change which is lowest.", "r²SCAN+U+rVV10 can choose the wrong magnetic order, or give one to a crystal that really has none."], "caution": "Some of these results are doubtful; see the notes after them.", "structure": {"cell": {"a": 7.143, "c": 6.531}, "sites": [["Ta", "1a", 0, 0, 0], ["V", "1b", 0, 0, 0.5], ["I", "6k", 0.3201, 0, 0.2449]], "relaxed_in": "r²SCAN+U+rVV10 (U = 1 eV on V)", "starting_structure": "a calculated one, made by putting other elements into a structure from the Materials Project or the Crystallography Open Database and relaxing it with the learned potential PET-OMat"}, "values": {"sites": {"Ta": {"Vzz_1e21_V_per_m2": -25.0, "asymmetry": 0.0, "isotope": "181Ta", "quadrupole_coupling_size_MHz": 1917, "highest_NQR_line_MHz": 411}, "V": {"Vzz_1e21_V_per_m2": -0.59, "asymmetry": 0.0, "isotope": "51V", "quadrupole_coupling_size_MHz": 0.737, "highest_NQR_line_MHz": 0.158}, "I": {"Vzz_1e21_V_per_m2": 24.7, "asymmetry": 0.91, "Vzz_axis": "towards a neighbouring Ta", "isotope": "127I", "quadrupole_coupling_size_MHz": 411, "highest_NQR_line_MHz": 110}}}, "ground_state": {"method": "r²SCAN+U+rVV10", "program": "dft", "energy_above_hull_meV_per_atom": 30, "magnetic_order": "ferrimagnetic", "kind_of_order_is_decided_in_this_method": false}, "notes_on_the_results": {"notes": ["By Löwdin's projections, I's p orbital along the axis of Vzz holds 1.64 electrons, and the two across it 1.80 each on average. These counts move charge from anions to cations, so they compare only between sites with like neighbours, and to about 0.03 electron. In our tests an imbalance of under 0.2 electron followed the gradient poorly.", "Where the asymmetry is near 1, Vzz's sign and axis say little.", "The remaining notes are on the crystal's structure and ground state.", "The magnetic order is undecided, since the lowest states are too close to rank with confidence.", "The electrons with a U may settle in several states, and this is the lowest that a search found in this cell.", "The crystal has moments on Ta, which has no U, and in our tests on such compounds so narrow a gap in r²SCAN+U+rVV10 was typically a seventh of HSE06's."]}, "run_times": {"this_property": ["r²SCAN+U+rVV10 single point with electric field gradients (8 atoms, 192 k-points, spin-polarised): 27 s on 16 vCPUs (Intel Xeon).", "r²SCAN+U+rVV10 single point (8 atoms, 192 k-points, spin-polarised): 41 s on 16 vCPUs (Intel Xeon).", "Together these used 18 vCPU-minutes."]}}